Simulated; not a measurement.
{"formula": "Y2ScPd5Al2", "space_group": "P4/mbm", "property": "electric field gradients and quadrupole couplings", "method": {"name": "r²SCAN", "program": "our DFT code", "known_error": "In our tests on 74 crystals, 83 quadrupole couplings of various elements lay typically 10% from the measured ones, and within 25% four times in five, though small ones can be far off."}, "notes": ["The gradients are for atoms at rest. Vzz is the tensor's principal value of largest size. A coupling is the size of eQVzz/h, for the isotope's tabulated quadrupole moment Q (Stone, IAEA, INDC(NDS)-0833, 2021). A site's number counts its element's sites in the structure's order."], "caution": "Some of these results are doubtful; see the notes after them.", "values": {"sites": {"Y": {"Vzz_1e21_V_per_m2": 3.56, "asymmetry": 0.94}, "Sc": {"Vzz_1e21_V_per_m2": -1.23, "asymmetry": 0.0, "isotope": "45Sc", "quadrupole_coupling_size_MHz": 6.57, "highest_NQR_line_MHz": 1.41}, "Pd1": {"Vzz_1e21_V_per_m2": -3.0, "asymmetry": 0.32, "isotope": "105Pd", "quadrupole_coupling_size_MHz": 47.9, "highest_NQR_line_MHz": 14.1}, "Pd2": {"Vzz_1e21_V_per_m2": 1.55, "asymmetry": 0.87, "isotope": "105Pd", "quadrupole_coupling_size_MHz": 24.8, "highest_NQR_line_MHz": 6.69}, "Al": {"Vzz_1e21_V_per_m2": -0.59, "asymmetry": 0.41, "Vzz_axis": "along c", "isotope": "27Al", "quadrupole_coupling_size_MHz": 2.09, "highest_NQR_line_MHz": 0.606}}}, "structure": {"cell": {"a": 10.055, "c": 3.609}, "sites": [["Y", "4g", 0.1761, 0.6761, 0], ["Sc", "2a", 0, 0, 0], ["Pd", "2c", 0, 0.5, 0.5], ["Pd", "8j", 0.0644, 0.2104, 0.5], ["Al", "4g", 0.3781, 0.8781, 0]], "relaxed_in": "r²SCAN", "starting_structure": "a calculated one from the Alexandria database"}, "ground_state": {"method": "r²SCAN", "program": "our DFT code", "energy_above_hull_meV_per_atom": 87, "magnetic_order": "none"}, "notes_on_the_results": {"notes": ["By Löwdin's projections, Al's p orbital along the axis of Vzz holds 0.75 electrons, and the two across it 0.82 each on average. These counts move charge from anions to cations, so they compare only between sites with like neighbours, and to about 0.03 electron. In our tests an imbalance of under 0.2 electron followed the gradient poorly.", "The gradient at Pd1 and Pd2 is what is left of large parts that cancel. In our repeats of gradients over 0.3 × 10²¹ V/m² that passed our other checks, our DFT code's and VASP's sizes differed by over a quarter at 3 of 36 sites of Pd and 12 of 55 of Pt.", "At Y, Sc, Pd1 and Pd2, a coarser mesh of k-points may change the gradient by up to a quarter, or by 0.04 × 10²¹ V/m² where it is small.", "Where the asymmetry is near 1, Vzz's sign and axis say little."]}, "run_times": {"this_property": ["Our DFT code, r²SCAN single point with electric field gradients, 2 runs (20 atoms): 21 s (252 k-points) and 31 s (550 k-points) on 16 vCPUs (Intel Xeon).", "Our DFT code, r²SCAN single point (20 atoms, 252 k-points): 34 s on 16 vCPUs (Intel Xeon).", "Together these used 23 vCPU-minutes."]}}